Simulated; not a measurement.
{"formula": "C6H8MnN10O2", "space_group": "Aea2", "property": "magnetocrystalline anisotropy and orbital moments", "method": {"name": "r²SCAN with spin–orbit coupling, in the projected form, by second variation, without the spins' canting", "program": "dft", "known_error": "On insulators with first-row d³ or high-spin d⁵ ions in our tests, it missed the measured anisotropy by up to 0.35 meV per magnetic atom. On eight of those in the DFT code, second variation missed by up to 0.13 meV, which was half of that crystal's measured value, and gave the wrong sign for one with a tiny anisotropy. r²SCAN has no unique form for spins that can tilt. On 60 random magnets with small cells, in the DFT code but with older PAW data and coarser k-meshes, the spin–orbit part in its multicollinear form, which we trust less, differed from the projected form's by a median of 21%, and had the other sign for 6."}, "notes": ["These values belong to the calculated collinear order, which may well not be the real one, and another order would have others.", "In the calculated order, spins are opposed in all of the Mn–Mn pairs at 6.49 Å and in none at 7.49 Å. The real crystal's pattern can be another.", "The anisotropy is for 0 K, and includes the dipolar energy.", "The remaining notes are on the crystal's structure and ground state.", "Without a U, the gap in r²SCAN+rVV10 of a compound with moments on an open d shell can be several times too narrow.", "r²SCAN+rVV10 can choose the wrong magnetic order, or give one to a crystal that really has none."], "caution": "Some of these results are doubtful; see the notes after them.", "values": {"anisotropy_constant_MJ_per_m3": 0.012, "anisotropy_energy_meV_per_magnetic_atom": 0.018, "easy_axis": "c", "hard_axis": "b", "direction_is_clear_of_the_known_error": false}, "structure": {"cell": {"a": 9.486, "b": 12.083, "c": 8.851}, "sites": [["Mn", "4a", 0, 0, 0.0031], ["C", "8b", 0.0085, 0.1379, 0.4937], ["C", "8b", 0.0331, 0.2488, 0.5613], ["C", "8b", 0.2062, 0.3525, 0.7053], ["O", "8b", 0.0447, 0.1713, 0.0331], ["N", "8b", 0.1482, 0.2561, 0.651], ["N", "8b", 0.1672, 0.4555, 0.6681], ["N", "8b", 0.1575, 0.4592, 0.3218], ["N", "8b", 0.1856, 0.3517, 0.3007], ["N", "8b", 0.2439, 0.0215, 0.7441], ["H", "8b", 0.0526, 0.1397, 0.3794], ["H", "8b", 0.0622, 0.0734, 0.5569], ["H", "8b", 0.1039, 0.3786, -0.014], ["H", "8b", 0.1994, 0.1844, 0.6798]], "relaxed_in": "r²SCAN+rVV10", "starting_structure": "a measured one from the Crystallography Open Database"}, "ground_state": {"method": "r²SCAN+rVV10", "program": "dft", "energy_above_hull_meV_per_atom": 203, "magnetic_order": "antiferromagnetic"}, "notes_on_the_results": {"notes": ["Spin–orbit coupling is added to the collinear state by second variation. In r²SCAN the spin moments within atomic spheres are Mn ±4.16 μB. Without spin–orbit coupling, and on a rough k-mesh, the gap is about 2.5 eV.", "The easiest direction comes out as c. Spins along a cost 0.0183 meV per magnetic atom more, and along b, the hardest, 0.0195. The barrier between the first two is K = 0.0116 MJ/m³, to within about 0.0001 from the k-points and their smearing. K is less than semilocal functionals usually miss by in an insulator, so which direction is easier isn't settled.", "In meV per magnetic atom, the energy along a less that along c is made of +0.0068 from spin–orbit coupling in second variation and +0.0115 from the dipolar fields between the atoms (without a sample's shape). Half the change in each element's spin–orbit energy is Mn +0.0065, C −0.0001, O +0.0003, N +0.0005, H +0.0000. That splits what two elements cause together equally between them, and would add up to the first part if second order were exact.", "Orbital moments projected on orthogonalised (Löwdin) atomic orbitals are all under 0.002 μB.", "The dipolar part is summed over the spin density of the run without spin–orbit coupling. It leaves out each atom's field on itself, taking an atom to be all the points that lie nearest to it. With touching spheres as the atoms, it would be +0.0117 meV per magnetic atom, in place of +0.0115.", "In its projected form, r²SCAN sees the spin density only along the direction that is being tested, so a tilt of the spins away from that direction has no exchange field. Symmetry lets the spins cant when they lie along some of these directions. The projected form leaves out the energy of that canting, which can exceed the whole anisotropy, and reverse its sign. Second variation in the multicollinear form, which includes canting but can also give an ion a false anisotropy, above all one of spin ½, would make the whole energy along a less that along c +0.0176 meV per magnetic atom, in place of +0.0183.", "The finest k-mesh has 216 points, with a smearing of 0.05 eV. The directions are compared by their free energies at that smearing. The PAW data and the cutoff, of 594 eV, are the defaults of the DFT code.", "The remaining notes are on the crystal's structure and ground state.", "In rougher runs, whose k-points may differ, another magnetic order lies only 2.5 meV per Mn above the one that is given, and has a gap in r²SCAN+rVV10 that is about 0.3 eV narrower."]}, "run_times": {"this_property": ["r²SCAN single point (54 atoms, 3×3×3 k-mesh, spin-polarised): 83 s on 8 vCPUs (Intel Xeon).", "NumPy and SciPy, dipolar sum over the spin density: 84 s on 8 vCPUs (Intel Xeon).", "r²SCAN single point with force-theorem magnetic anisotropy, continued from the converged state, 2 runs (54 atoms, 3×3×3 k-mesh, 6×6×6 k-mesh for the non-self-consistent bands, spin-polarised): 10 to 12 min each on 8 vCPUs (Intel Xeon).", "Together these used 3.4 vCPU-hours."]}}